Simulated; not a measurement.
{"formula": "UAs2", "space_group": "P4/nmm", "property": "relaxed structure and ground state", "method": {"name": "AM05", "program": "VASP 6.6.1", "in_general": "The crystal is relaxed with density functional theory in VASP, a plane-wave PAW code, using AM05, a GGA functional, with spin. DFT starts from a learned potential's guess (PET-MAD or PET-OMat) where that lies near the starting structure, and from the starting structure too where the guess goes far. A few collinear magnetic orders are tried wherever a moment survives, and the relaxation keeps the starting symmetry unless such an order lowers it. All this is at 0 K, for perfectly ordered crystals, without zero-point energy, spin–orbit coupling, a Hubbard U or long-range dispersion forces. VASP gives the energies, forces and stresses, and our own optimiser moves the atoms and the cell, with the stress corrected for the finite cutoff.", "caveats": ["The moments on uranium are the spins alone, without the orbital moment, which opposes the spin and is usually as large or larger. The real moments on uranium, and their order, may be quite different, and in many such metals they vanish.", "Spin–orbit coupling, which is left out, splits the 5f bands of uranium, and DFT can miss strong correlation in them, so the real states at the Fermi level may be quite different."]}, "notes": ["The moments on uranium are the spins alone, without the orbital moment, which opposes the spin and is usually as large or larger. The real moments on uranium, and their order, may be quite different, and in many such metals they vanish.", "Uranium has no stable isotope, so this crystal is radioactive."], "values": {"volume_Å3_per_atom": 20.02, "density_g_per_cm3": 10.73, "formation_energy_eV_per_atom": -0.602, "band_gap_eV": 0.0, "magnetic_order": "antiferromagnetic", "net_spin_moment_μB_per_formula_unit": 0.0, "largest_atomic_spin_moment_μB": 1.24}, "structure": {"origin_choice": 2, "cell": {"a": 3.903, "c": 7.882}, "sites": [["U", "2c", 0.25, 0.25, 0.284], ["As", "2a", 0.75, 0.25, 0], ["As", "2c", 0.25, 0.25, 0.6453]], "relaxed_in": "AM05", "starting_structure": "a measured one from the Crystallography Open Database", "before_relaxation": {"space_group": "P4/nmm", "origin_choice": 2, "cell": {"a": 3.954, "c": 8.116}, "sites": [["U", "2c", 0.25, 0.25, 0.2827], ["As", "2a", 0.75, 0.25, 0], ["As", "2c", 0.25, 0.25, 0.641]]}}, "measured": ["Measured at an unlisted temperature: a = 3.954 Å and c = 8.116 Å (Journal de Physique (Paris) 26, 561, 1965; COD 1541347). The relaxed volume is 5.4% smaller. In the measured cell, the relaxed fractional coordinates put every atom within 0.04 Å of its measured place."], "notes_on_the_results": {"notes": ["Relaxed UAs₂: space group P4/nmm, 6 atoms in the primitive cell, 20.02 Å³ per atom, 10.73 g/cm³", "Neighbours: U has 9 As (4 at 2.82, 1 at 2.85 and 4 at 2.97 Å). As1 has 4 As at 2.76 Å and 4 U at 2.97 Å. As2 has 5 U (4 at 2.82 and 1 at 2.85 Å). The shortest U–U distance is 3.90 Å.", "Formation energy: −0.602 eV per atom, from α-U (space group Cmcm) and grey As (space group R-3m).", "Magnetism: antiferromagnetic, with no net moment. Spins are parallel out to 4.38 Å, and opposed in all of the U–U pairs at 5.26 Å and in none at 5.52 Å. The spins form (001) layers 3.4 to 4.5 Å apart, two up and two down. The moments within atomic spheres, whose radii are about 0.4 of each atom's shortest bond and so grow with it, are U ±1.24, As2 ±0.05 μB.", "This is the lowest state found from seven collinear starts. On the structure relaxed from parallel spins, rougher runs with fewer k-points give the states these energies in meV per U, by the share of U–U pairs that are opposed: this order (none at 3.90 Å, none at 4.39 Å and all at 5.27 Å), −8.1; parallel, 0; none at 3.90 Å, all at 4.39 Å and all at 5.27 Å, +11.4; none at 3.90 Å, all at 4.39 Å and none at 5.27 Å, +13.0; all at 3.90 Å, half at 4.39 Å and half at 5.27 Å, +40. With each relaxed and with the full k-points, this state lies 9.4 meV per U below parallel spins. The list leaves out further states, from +50 up.", "Band gap (AM05): none, so it is a metal. The density of states at the Fermi level, averaged over about 0.1 eV, is 1.65 per eV per atom. Spin–orbit coupling, which is left out, splits the 5f bands of uranium, and DFT can miss strong correlation in them, so the real states at the Fermi level may be quite different."]}, "run_times": {"this_calculation": ["VASP, AM05 single point, 12 runs: from 27 s (6 atoms, 192 k-points, light settings) to 3.1 min (12 atoms, 96 k-points, spin-polarised, light settings) on 16 vCPUs, summing to 19 min.", "The learned potential PET-OMat, finite-difference Hessian to precondition DFT's relaxation, 3 runs: from 8 s to 10 s (both of those: 6 atoms) on 4 vCPUs (AMD EPYC), summing to 27 s.", "VASP, AM05 relaxation, 3 runs (spin-polarised): from 2.2 min (6 atoms, 392 k-points, 3 steps) to 9.9 min (12 atoms, 196 k-points, 3 steps) on 16 vCPUs (AMD EPYC), summing to 15 min.", "VASP, AM05 single point with band energies (12 atoms, 196 k-points, bands at 75 k-points, spin-polarised): 7.5 min on 16 vCPUs (AMD EPYC).", "Together these used 11 vCPU-hours."]}}